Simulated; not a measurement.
{"formula": "Gd3RuO7", "space_group": "Cmcm", "property": "electric field gradients and quadrupole couplings", "method": {"name": "r²SCAN", "program": "dft", "known_error": "In our tests on 74 crystals, none a known magnet or with a U, 83 quadrupole couplings lay typically 10% from the measured ones, but small ones can be far off, and in four salts with nearly degenerate d orbitals Fe's Mössbauer splittings were mostly 1.6 to 3 times too large."}, "notes": ["The gradients are for atoms at rest. Vzz is the tensor's principal value of largest size. A coupling is the size of eQVzz/h, for the isotope's tabulated quadrupole moment Q (Stone, IAEA, INDC(NDS)-0833, 2021). A site's number counts its element's sites in the structure's order.", "Spin–orbit coupling is left out, which can move the gradients at and beside Gd. In our tests it moved some heavy elements' by next to nothing, and Bi's in Bi₂Se₃ by over half.", "The gradient at Gd1 and Gd2 is less sure than the known error says: in our tests on three metals, Gd's was 0.4 to 1.6 times the measured one.", "The gradients are those of the magnetic state, whose order, uneven filling of the orbitals or slight distortion can give a site a gradient or an asymmetry that the structure's symmetry forbids. Where it makes a site's atoms differ, the largest is given. An NQR line leaves out the hyperfine field of that order, which would split it.", "The remaining notes are on the crystal's structure and ground state.", "r²SCAN can choose the wrong magnetic order, or give one to a crystal that really has none."], "caution": "Some of these results are doubtful; see the notes after them.", "structure": {"cell": {"a": 10.631, "b": 7.301, "c": 7.422}, "sites": [["Gd", "4a", 0, 0, 0], ["Gd", "8g", 0.2235, 0.3006, 0.25], ["Ru", "4b", 0, 0.5, 0], ["O", "4c", 0, 0.4148, 0.25], ["O", "8g", 0.1322, 0.0249, 0.25], ["O", "16h", 0.1269, 0.3123, 0.5387]], "relaxed_in": "r²SCAN", "starting_structure": "a calculated one from the Materials Project"}, "values": {"sites": {"Gd1": {"Vzz_1e21_V_per_m2": 26.7, "asymmetry": 0.92, "isotope": "155Gd", "quadrupole_coupling_size_MHz": 820, "highest_NQR_line_MHz": 464}, "Gd2": {"Vzz_1e21_V_per_m2": -23.0, "asymmetry": 0.79, "isotope": "155Gd", "quadrupole_coupling_size_MHz": 706, "highest_NQR_line_MHz": 388}, "Ru": {"Vzz_1e21_V_per_m2": 6.88, "asymmetry": 0.03, "isotope": "101Ru", "quadrupole_coupling_size_MHz": 76.5, "highest_NQR_line_MHz": 22.9}, "O1": {"Vzz_1e21_V_per_m2": 8.47, "asymmetry": 0.05, "Vzz_axis": "along c", "isotope": "17O", "quadrupole_coupling_size_MHz": 5.24, "highest_NQR_line_MHz": 1.57}, "O2": {"Vzz_1e21_V_per_m2": -1.36, "asymmetry": 0.98, "isotope": "17O", "quadrupole_coupling_size_MHz": 0.84, "highest_NQR_line_MHz": 0.223}, "O3": {"Vzz_1e21_V_per_m2": 5.21, "asymmetry": 0.31, "Vzz_axis": "towards a neighbouring Ru", "isotope": "17O", "quadrupole_coupling_size_MHz": 3.23, "highest_NQR_line_MHz": 0.95}}}, "ground_state": {"method": "r²SCAN", "program": "dft", "energy_above_hull_meV_per_atom": 0, "magnetic_order": "antiferromagnetic"}, "notes_on_the_results": {"notes": ["By Löwdin's projections, O1's p orbital along the axis of Vzz holds 1.51 electrons, and the two across it 1.71 each on average; O2's p orbital along the axis of Vzz holds 1.67 electrons, and the two across it 1.65 each on average; O3's p orbital along the axis of Vzz holds 1.56 electrons, and the two across it 1.69 each on average. These counts move charge from anions to cations, so they compare only between sites with like neighbours, and to about 0.03 electron. They can explain a change of tens of percent in a gradient, but no smaller one.", "Where the asymmetry is near 1, Vzz's sign and axis say little.", "The remaining notes are on the crystal's structure and ground state.", "Without a U, the gap in r²SCAN of a compound with moments on an open d shell can be several times too narrow.", "The ground state leaves out spin–orbit coupling, which is strong on Ru, and can change or remove the moments, and with them the order and any gap."]}, "run_times": {"this_property": ["r²SCAN single point with electric field gradients (44 atoms, 64 k-points, spin-polarised): 3.0 min on 16 vCPUs (AMD EPYC).", "r²SCAN single point (44 atoms, 64 k-points, spin-polarised): 3.6 min on 16 vCPUs (AMD EPYC).", "Together these used 1.8 vCPU-hours."]}}